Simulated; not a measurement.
{"formula": "Pr5Sn3", "space_group": "P6_3/mcm", "property": "surface energy and work function", "of": {"face": "(1 0 -1 0)", "terminations": ["PrSn, with Pr at 1.97 Å beneath it as cut", "Pr, with Pr at 0.73 Å and Sn at 1.22 Å beneath it as cut"]}, "method": {"name": "r²SCAN on a slab", "program": "our DFT code", "known_error": "In our r²SCAN tests on four faces of Fe and Ni, work functions were 0.25 to 1.0 eV too low, and Fe's mean surface energy matched measurement; other magnets' are untested."}, "notes": ["The slab was started in the crystal's magnetic order, and no other was tried at the face.", "The surface stress is rough: in our test on one face of a metal, it went from 0.8 to 1.9 N/m with the mesh and the thickness.", "The cut breaks 18.4 Pr–Pr (3.95 to 4.15 Å) and 12.3 Pr–Sn (3.22 to 3.37 Å) bonds per nm², for the two new faces together.", "The slab's two sides differ, so its energy and stress are their means, and any pair of numbers is in the order of the terminations.", "The slab is bare and stoichiometric. A learned potential (PET-OMat) chose its cut and starting positions, from which r²SCAN relaxed it, with its middle held. A reconstruction may have been missed, and no other thickness was tried.", "The values leave out spin–orbit coupling.", "The remaining notes are on the crystal's structure and ground state.", "Pr is calculated as trivalent, with its 4f electrons held in the core, so their moment and levels are left out. Its PAW file is pslibrary's, regenerated with an added f projector that was set by agreement with VASP.", "The ground state's values with spin–orbit coupling are our DFT code's without it, plus the changes that VASP finds in r²SCAN, since our DFT code can't add it with our PAW files that hold 4f electrons in the core."], "caution": "The crystal's structure or ground state is in some doubt; see the notes after the results.", "structure": {"cell": {"a": 9.372, "c": 6.945}, "sites": [["Pr", "4d", "1/3", "2/3", 0], ["Pr", "6g", 0.2432, 0, 0.25], ["Sn", "6g", 0.6067, 0, 0.25]], "relaxed_in": "r²SCAN", "starting_structure": "a calculated one from the Materials Project", "slab": {"atoms": 32, "thickness_A": 16.2, "surface_cell": {"a": 6.94, "b": 9.37, "gamma": 90.0}}}, "values": {"mean_surface_energy_J_per_m2": 0.93, "work_function_eV": [3.03, 2.79], "mean_tensile_surface_stress_averaged_over_directions_N_per_m": 0.7, "outer_atoms_move_out_from_slab_middle_A": [{"Pr": 0.12, "Sn": -0.03}, {"Pr": -0.23}]}, "ground_state": {"method": "r²SCAN", "program": "our DFT code", "energy_above_hull_meV_per_atom": 0, "magnetic_order_without_4f_moments": "ferromagnetic", "kind_of_order_is_decided_in_this_method": false}, "notes_on_the_results": {"notes": ["Another cut of this face gives 1.01 J/m².", "The remaining notes are on the crystal's structure and ground state.", "DFT often gives a metal weak moments, outside its 4f shells, that the real one lacks, so this one's may not be real. In the real crystal, ordered 4f spins can induce such weak moments, and set their order."]}, "run_times": {"this_property": ["The learned potential PET-OMat, first guess at the structure, which DFT may not use (16 atoms): 7 s on 4 vCPUs (Intel Xeon).", "The learned potential PET-OMat, screening and relaxations of candidate slabs, 3 runs (at most 96 atoms): from 58 s (1 face) to 4.6 min (12 faces) on 16 vCPUs (AMD EPYC), summing to 6.8 min.", "Our DFT code, r²SCAN relaxation in a fixed cell (32 atoms, 16 k-points, spin-polarised, cell with vacuum, 7 steps): 7.5 min on 4 vCPUs (AMD EPYC 9R45).", "Our DFT code, r²SCAN relaxation in a fixed cell, 2 runs (32 atoms, spin-polarised, cell with vacuum): 1.9 min (16 k-points, 11 steps) and 6.3 min (24 k-points, 7 steps) on 16 vCPUs.", "Our DFT code, r²SCAN single point, 2 runs (spin-polarised): 2.2 min (16 atoms, 384 k-points) and 2.4 min (32 atoms, 36 k-points, cell with vacuum) on 16 vCPUs (AMD EPYC).", "Our DFT code, r²SCAN single point (16 atoms, 360 k-points, spin-polarised): 4.8 min on 4 vCPUs (Intel Xeon Platinum 8488C).", "Our DFT code, r²SCAN single point, 2 runs (32 atoms, spin-polarised, cell with vacuum): 6 s (36 k-points) and 12 s (48 k-points) on one H100 GPU.", "Our DFT code, r²SCAN relaxation in a fixed cell, 3 runs (32 atoms, spin-polarised, cell with vacuum): from 2.6 min (16 k-points, 4 steps) to 12 min (16 k-points, 10 steps) on 16 vCPUs (AMD EPYC), summing to 18 min.", "Our DFT code, r²SCAN single point, 4 runs (spin-polarised): from 2.3 min (32 atoms, 30 k-points, cell with vacuum) to 20 min (32 atoms, 48 k-points, cell with vacuum) on 16 vCPUs (AMD EPYC), summing to 35 min.", "Together these used 20 vCPU-hours and 17 s of an H100.", "These runs were for 6 cuts of its faces together."]}}